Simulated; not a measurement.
{"property": "adsorption energy", "adsorbate": "XeF2", "adsorbate_name": "xenon difluoride", "adsorbate_formula": "F2Xe", "surface": "bare Rh(111)", "series": ["Adsorption of fluorinating gases on bare Rh(111), changing the gas", "Adsorption of XeF2 on the close-packed faces of bare metals, changing the metal"], "definition": "The energy of the slab with one adsorbate, less those of the relaxed clean slab and the free adsorbate, so that a negative one means binding. It has no zero-point, thermal or spin–orbit term.", "method": "Plane-wave PAW DFT, with a dipole correction and Gaussian smearing of 0.2 eV, extrapolated to none. r²SCAN+rVV10 relaxed the slabs at a cutoff of 570 eV with a shifted 2×2 mesh, and their energies are single points with a Γ-centred 3×3 mesh. rev-vdW-DF2 and vdW-DF2 each relaxed the lowest structure and its references again, with no search of its own (so a looser form may be lower in it) and with the slab scaled to its own lattice, at 510 eV (570 for vdW-DF2). The free adsorbate is in a box, at Γ with 0.01 eV of smearing. The DFT code's cutoffs are the middle of a smooth edge, and its single points have its search for lower electronic states. The slab's runs have no spin, though r²SCAN+rVV10 would lower the clean one's free energy at this smearing by 0.10 eV by making it magnetic, which is probably an artefact.", "slab": "The slab was cut from the bulk crystal, with 4 atomic layers. The lowest 2 are held at the bulk's places. Its cell has 64 Rh, and one adsorbate on one side, which is 1.01 per nm².", "search": "The learned potential PET-MAD with D3 and another learned potential proposed poses from 208 starts and 24 further moves. DFT took a few steps in 11 trials, and went on to relax 3. The search was for the whole molecule, and didn't look for its reactions, whose products may lie much lower. Starts were put in contact, so a barrier may lie between the gas and a structure here.", "known_errors": "Against 21 measured energies of atoms, CH₃, CO and NO on late transition metals, most at a higher coverage than ours, r²SCAN+rVV10 failed our check. It missed them by 0.55 eV on average (23% of their mean), always binding too strongly, and changes between like cases by 0.14 eV (38%). The other methods' errors in the energies were 20% in rev-vdW-DF2, 8% in vdW-DF2 and 8% in RPBE. For CO and NO alone r²SCAN+rVV10's error was 51%, and it put CO on another site on 4 of 5 metals where it is measured on top. None of those adsorbates had F or Xe. Against the RPA on its own structures, on Cu, Ru, Mo and TiN, r²SCAN+rVV10 bound molecules more strongly by 0.42 eV on average (44%, in 38 cases), and atoms and radicals by 0.45 eV (12%, in 17). rev-vdW-DF2 did so by 21% and 13%. In 70 random cases, two searches that were at least as thorough as this one differed by over 0.05 eV in five (by up to 1.2 eV, or about 50%), and in a sixth only one of them found a minimum with the molecule whole. So a lower structure is missed in a few per cent or more. In 25 cases, 1.3 to 2 times the area moved the energy by 0.02 eV on average (1%), and 0.19 at most. On ten metallic faces two more held layers moved CO's and O's energies by 0.06 eV on average (2%), and by 0.13 at most.", "outcome": "No start stayed whole when DFT relaxed it, even one that began with no bond to the surface, so there is no value for the whole adsorbate. The rest is for the lowest product of those starts or of the same at other sites, which needn't be the lowest that there is.", "energy_of_that_product_eV": {"r²SCAN+rVV10": -4.67, "rev-vdW-DF2": -3.92, "vdW-DF2": -3.99}, "agreement": "The 3 functionals agree on the sign. They span 0.75 eV, or 16% of r²SCAN+rVV10's value.", "in_r²SCAN+rVV10": {"geometry": {"about": "A bond here is a distance within 0.4 Å of the sum of two covalent radii, or 0.3 Å with H.", "binding": "It is split into Xe (bonded to the surface's Rh) and 2 × F (bonded to the surface's Rh). Within the adsorbate 2 Xe–F bonds opened.", "bonds_to_the_surface": {"adsorbate Xe (which had bonds to 2 F) to surface Rh": {"ang": [2.94], "bond_index_ICOBI": [0.13]}, "adsorbate F (which had bonds to 1 Xe) to surface Rh": {"ang": [2.21, 2.22, 2.23, 2.23, 2.24, 2.24], "bond_index_ICOBI": [0.16, 0.15, 0.15, 0.15, 0.15, 0.15]}}, "height_of_its_lowest_F_over_the_outermost_Rh_ang": 1.58, "largest_move_in_the_slab_but_for_H_ang": {"Rh": 0.05}, "shortest_distance_to_its_periodic_images_ang": 4.66}, "rVV10's_term_within_the_whole_eV": -0.38, "bader_charges_e": {"net_on_the_adsorbate's_atoms": -1.21, "at_its_closest_bonds_before_and_after": {"adsorbate Xe (which had bonds to 2 F)": [1.21, 0.09], "adsorbate F (which had bonds to 1 Xe)": [-0.6, -0.65], "surface Rh": [-0.06, -0.01]}}, "dipole_of_the_free_adsorbate_debye": 0.0, "work_function_clean_and_covered_eV": [5.23, 5.05], "d_band_centre_of_the_clean_site_from_the_fermi_level_eV": {"Rh": -1.91}, "other_relaxed_structures": [{"binding": "It is split into Xe (bonded to the surface's Rh) and 2 × F (bonded to the surface's Rh). Within the adsorbate 2 Xe–F bonds opened.", "energy_from_the_same_zero_eV": -4.56}], "structure": {"about": "In Å, from the slab's nearest atom, with z along the outward normal.", "cell_ang": [[10.714, 0.0, 0.0], [-5.357, 9.279, 0.0], [0.0, 0.0, 27.0]], "adsorbate": ["Xe -2.62 -0.02 2.98", "F -5.35 1.54 1.57", "F 1.33 -0.78 1.58"], "nearest_atoms_of_the_slab": ["Rh 0.00 0.00 0.00", "Rh -6.71 2.33 0.00", "Rh 2.70 -0.02 -0.01", "Rh -3.98 2.33 -0.01", "Rh 1.36 -2.37 0.01", "Rh -5.34 -0.06 0.00", "Rh -2.65 -0.03 0.04", "Rh -5.35 4.64 -0.02", "Rh -1.34 -2.37 -0.02", "Rh 1.34 2.33 -0.02", "Rh 4.05 -2.37 -0.02"]}}, "as_the_other_functionals_relaxed_it": {"rev-vdW-DF2": {"lattice_longer_by_percent": 0.6, "bond_from_its_Xe_to_Rh_ang": 3.02}, "vdW-DF2": {"lattice_longer_by_percent": 4.3, "binding": "It is split into Xe (with no bond to the surface) and 2 × F (bonded to the surface's Rh). Within the adsorbate 2 Xe–F bonds opened.", "bond_from_its_F_to_Rh_ang": 2.28}}, "orbital_levels_from_the_vacuum_eV": {"about": "An empty level within 1.2 eV of the vacuum is left out.", "r²SCAN+rVV10": {"free_adsorbate": {"highest_filled": -8.55, "lowest_empty": -3.85}}}, "runs_below": "They are those on the slab with its adsorbate, and any that ran out of memory. The references' had like inputs, and are left out with their warnings. The first steps were stopped after six on purpose, which the DFT code can call a failure.", "run_times": ["relaxations with a learned potential, and not DFT (67 atoms): 10 s on one shared H100.", "search for poses with the learned potential PET-MAD-S 1.6.0 and D3 (67 atoms): 340 s on 16 vCPUs (Intel Xeon).", "r²SCAN+rVV10 first steps from several poses in the DFT code, 3 runs (67 atoms): 756 to 3,154 s each on 8 vCPUs (Intel Xeon).", "r²SCAN+rVV10 relaxation, 3 runs (67 atoms): 84 to 1,086 s each on 8 vCPUs (AMD EPYC, Intel Xeon).", "r²SCAN+rVV10 single point, 2 runs (67 atoms): 327 to 714 s each on 8 vCPUs (AMD EPYC).", "rev-vdW-DF2 relaxation (67 atoms): 94 s on 8 vCPUs (AMD EPYC).", "rev-vdW-DF2 single point (67 atoms): 68 s on 8 vCPUs (AMD EPYC).", "vdW-DF2 relaxation (67 atoms): 406 s on 8 vCPUs (Intel Xeon).", "vdW-DF2 single point (67 atoms): 111 s on 8 vCPUs (AMD EPYC)."]}